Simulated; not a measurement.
{"formula": "SrBrF", "space_group": "P4/nmm", "property": "lattice thermal conductivity", "of": {"temperature_K": 300}, "method": {"name": "the phonons' Boltzmann equation with three-phonon, four-phonon and isotope scattering, and wave-like tunnelling between branches, on forces from r²SCAN", "program": "The DFT code, phono3py 4.13 and FourPhonon 1.3, with our own scripts for the force constants", "known_error": "In our test of r²SCAN near 300 K on 44 crystals that are bonded in three dimensions, it lay typically 13% above single crystals' measured values and 50% above polycrystals', and one in ten was off by a factor of 2."}, "notes": ["The crystal is taken as perfectly ordered, and any mixing of its elements on one kind of site, as in a solid solution, would usually lower the conductivity, and greatly if their masses differ widely.", "The conductivity is a mean over directions, for the perfect lattice as it is at 0 K, whether or not that survives to this temperature.", "The force constants were fitted to the forces in 108 randomly displaced supercells, with Born charges found by perturbation theory with r²SCAN.", "The strongest bonds set the cubic forces' share, which says little of a loosely held atom.", "The carriers' medians are weighted by the heat that each mode carries, and that of the free path needn't be the product of the other two. These medians follow whichever modes still carry the heat, so more scattering can raise them.", "Branches are counted from the lowest at each wavevector.", "The phonons' mesh has 2,025 wavevectors, and a listed mode's share of the heat is that of all its equivalent wavevectors together. The modes nearest Γ also stand for the longer waves that the mesh misses, so their shares, and those of the lowest frequencies, depend on the mesh.", "Tunnelling between branches is in the conductivity, and is left out of the shares of the heat and of the medians.", "The grains' walls are taken to scatter every phonon. The values by axis within one grain have the bulk crystal's tunnelling.", "Wavevectors q are in the reciprocal axes of the conventional cell.", "The remaining notes are on the crystal's structure and ground state.", "The gap of a halide in r²SCAN is typically 25 to 35% too narrow, by our tests."], "structure": {"origin_choice": 2, "cell": {"a": 4.218, "c": 7.408}, "sites": [["Sr", "2c", 0.25, 0.25, 0.1836], ["Br", "2c", 0.25, 0.25, 0.65], ["F", "2a", 0.75, 0.25, 0]], "relaxed_in": "r²SCAN", "starting_structure": "a calculated one from the Materials Project"}, "values": {"conductivity_W_per_m_K": 2.9, "conductivity_by_axis_W_per_m_K": {"a": 3.5, "b": 3.5, "c": 1.8}, "isotopically_pure_conductivity_W_per_m_K": 2.9, "conductivity_in_100_nm_grains_W_per_m_K": 2.4, "conductivity_by_axis_within_one_100_nm_grain_W_per_m_K": {"a": 2.9, "b": 2.9, "c": 1.6}, "frequency_below_which_heat_is_carried_in_100_nm_grains_cm-1": {"50%": 78, "90%": 165}, "percent_of_heat_by_the_lowest_three_branches_in_100_nm_grains": 53, "lattice_thermal_diffusivity_mm2_per_s": 1.6, "isochoric_heat_capacity_MJ_per_m3_K": 1.78, "heat_carriers": {"median_free_path_nm": 7.7, "median_speed_km_per_s": 2.0, "median_lifetime_ps": 4.2, "percent_of_heat_capacity_that_carries_half_the_heat": 5.4}, "frequency_below_which_heat_is_carried_cm-1": {"50%": 69, "90%": 145}, "percent_of_heat_by_frequency_cm-1": {"0 to 25": 15, "25 to 50": 18, "50 to 75": 21, "75 to 100": 21, "100 to 125": 12, "125 to 150": 3, "150 to 175": 2, "175 to 200": 0, "200 to 225": 1, "225 to 250": 3, "over 250": 4}, "percent_of_heat_by_branch": {"1": 19, "2": 20, "3": 21, "4": 6, "5": 7, "6": 7, "7 to 18": 21}, "modes_that_carry_the_most_heat": [{"branch": 3, "at": "q = (1/15, 0, 0)", "equivalent_wavevectors": 4, "frequency_cm-1": 22, "speed_km_per_s": 4.2, "lifetime_ps": 67, "percent_of_heat": 5.0}, {"branch": 2, "at": "q = (1/15, 1/15, 0)", "equivalent_wavevectors": 4, "frequency_cm-1": 18, "speed_km_per_s": 2.4, "lifetime_ps": 100, "percent_of_heat": 2.1}, {"branch": 3, "at": "q = (1/15, 0, 1/9)", "equivalent_wavevectors": 8, "frequency_cm-1": 30, "speed_km_per_s": 4.0, "lifetime_ps": 14, "percent_of_heat": 1.6}, {"branch": 2, "at": "q = (1/15, 1/15, 1/9)", "equivalent_wavevectors": 8, "frequency_cm-1": 22, "speed_km_per_s": 2.4, "lifetime_ps": 28, "percent_of_heat": 1.1}, {"branch": 3, "at": "q = (2/15, 1/15, 1/9)", "equivalent_wavevectors": 16, "frequency_cm-1": 53, "speed_km_per_s": 3.7, "lifetime_ps": 6.4, "percent_of_heat": 1.0}, {"branch": 1, "at": "q = (1/15, 0, 0)", "equivalent_wavevectors": 4, "frequency_cm-1": 13, "speed_km_per_s": 2.5, "lifetime_ps": 38, "percent_of_heat": 1.0}, {"branch": 2, "at": "q = (1/15, 0, 0)", "equivalent_wavevectors": 4, "frequency_cm-1": 13, "speed_km_per_s": 2.5, "lifetime_ps": 34, "percent_of_heat": 0.9}, {"branch": 1, "at": "q = (1/15, 0, 1/9)", "equivalent_wavevectors": 8, "frequency_cm-1": 12, "speed_km_per_s": 1.8, "lifetime_ps": 37, "percent_of_heat": 0.8}], "heat_capacity_weighted_anharmonic_linewidth_percent_of_frequency": 2.8, "cubic_forces_at_classical_thermal_displacements_percent_of_harmonic": 18, "four_phonon_percent_of_heat_carrying_phonons_scattering": 14, "tunnelling_percent_of_conductivity": 5}, "ground_state": {"method": "r²SCAN", "program": "dft", "energy_above_hull_meV_per_atom": 0, "magnetic_order": "none"}, "notes_on_the_results": {"notes": ["The conductivity would be 18% higher without four-phonon scattering, and 3% lower in the relaxation-time approximation.", "Our own correction for the longest sound waves, which phono3py's mesh samples poorly, gives 6% of the conductivity.", "Tunnelling isn't calculated again for the mean values without four-phonon scattering, with one isotope of each element and in grains, but is held at 0.16 W/(m K).", "By the fitted force constants, the lowest optical mode at Γ is 92 cm⁻¹, moving the atoms mostly perpendicular to c, with 62% of its kinetic energy on Br and 38% on Sr; and the lowest mode of the waves that double the cell, at Z, is 45 cm⁻¹, moving the atoms mostly perpendicular to c, with 64% of its kinetic energy on Sr, 23% on Br and 13% on F.", "A separate calculation of its harmonic spectrum, by frozen waves, found no imaginary mode at its own wavevectors."]}, "run_times": {"this_property": ["Drawing of randomly displaced supercells: 1 s on 4 vCPUs (AMD EPYC).", "r²SCAN single point, 112 runs: from 7 s (18 atoms, 2×2×2 k-mesh) to 23 s (30 atoms, 2×2×2 k-mesh) on 4 vCPUs (AMD EPYC), summing to 25 min.", "r²SCAN DFPT permittivity and Born charges with their ground state (6 atoms, 64 k-points, further k-points of its own for the field's response): 14 s on 4 vCPUs (AMD EPYC).", "phono3py and FourPhonon, phonon Boltzmann transport with three-phonon scattering and randomly sampled four-phonon processes, after a fit of force constants to given forces (6 atoms, 2,025 three-phonon q-points): 3.8 min on 16 vCPUs (Intel Xeon).", "Together these used 2.7 vCPU-hours."]}}